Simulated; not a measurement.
{"formula": "C", "space_group": "Fd-3m", "property": "the electronic and static permittivities, Born charges and optical vibrations at Γ", "method": {"name": "the dielectric response, starting from the crystal as relaxed in r²SCAN", "program": "our DFT code", "run_in": "r²SCAN", "as_run": ["Our DFT code calculated the response to a field and the vibrations at Γ by perturbation theory in r²SCAN, for the relaxed crystal. The k-mesh may be coarse for the vibrations. It wasn't refined further, since a small error in their forces would change the static permittivity by under 4%."], "by_quantity": ["birefringence: r²SCAN, of the electrons alone, at long wavelengths; in size", "refractive index: r²SCAN, of the electrons alone, at long wavelengths"], "in_general": "Perturbation theory gives the electronic permittivity and, except in most magnets, the Born charges. Where it can't take the ground state's functional, another stands in. Harmonic vibrations give the ions' part. Against measurements, r²SCAN's electronic permittivity was typically 5% off (HSE06's 2%), at worst 31% high or 66% low, and the top frequency 3%. Across 120 crystals, r²SCAN's static permittivity was typically 4% off below 20, and 21% above. Our DFT code gives the electrons' response and force constants. A repeat uses VASP. Our own scripts take slopes where runs give only forces or Berry phases, impose symmetry and sum rules, find the modes, and apply Gonze and Lee's formulas."}, "notes": ["Our DFT code calculated the response to a field and the vibrations at Γ by perturbation theory in r²SCAN, for the relaxed crystal. The k-mesh may be coarse for the vibrations. It wasn't refined further, since a small error in their forces would change the static permittivity by under 4%.", "The Born charges are zero by symmetry."], "values": {"electronic_permittivity": 5.78, "static_permittivity": 5.8, "refractive_index": 2.404, "birefringence": 0, "lowest_optical_vibration_at_Γ_in_cm⁻¹": 1324, "highest_vibration_at_Γ_without_the_longitudinal_shift_in_cm⁻¹": 1324, "highest_vibration_at_Γ_with_the_longitudinal_shift_in_cm⁻¹": 1324}, "structure": {"origin_choice": 2, "cell": {"a": 3.56}, "sites": [["C", "8a", 0.125, 0.125, 0.125]], "relaxed_in": "r²SCAN", "starting_structure": "a measured one from the Crystallography Open Database"}, "notes_on_the_results": {"notes": ["Electronic permittivity ε∞, with the ions held: 5.78. Well below the gap and above the vibrations, the mean gives a refractive index of 2.404.", "No vibration is polar, so the static permittivity is the same.", "Optical vibrations at Γ in cm⁻¹: 1324 (×3)."]}, "run_times": {"this_calculation": ["Our DFT code, r²SCAN DFPT Γ-point phonons, permittivity and Born charges with their ground state (2 atoms, 9×9×9 k-mesh, 10×10×10 k-mesh for the field's response in a reduced basis): 6 s on 4 vCPUs (Intel Xeon)."]}}